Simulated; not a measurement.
{"formula": "Cs2CoPt2Se4", "space_group": "Fmmm", "property": "a calculation that gave no result", "of": {"calculation": "a fit to the energies of spin orders", "settings": {"transition": "Néel"}}, "method": {"name": "a fit to the energies of spin orders, for the crystal as relaxed in r²SCAN+rVV10", "program": "The DFT code for the ground state"}, "notes": ["The remaining notes are on the crystal's structure and ground state.", "r²SCAN's large moments can open a gap in a chalcogenide or pnictide of Fe, Co or Ni that is really a metal, as FeSe is, though a real gap may also be over twice as wide.", "r²SCAN+rVV10 can choose the wrong magnetic order, or give one to a crystal that really has none."], "caution": "The crystal's structure or ground state is in some doubt; see the notes after the results.", "structure": {"cell": {"a": 6.671, "b": 10.647, "c": 14.231}, "sites": [["Cs", "8i", 0, 0, 0.3467], ["Co", "4a", 0, 0, 0], ["Pt", "8e", 0.25, 0.25, 0], ["Se", "16m", 0, 0.1651, 0.111]], "relaxed_in": "r²SCAN+rVV10", "starting_structure": "a calculated one, made by putting other elements into a structure from the Materials Project or the Crystallography Open Database and relaxing it with the learned potential PET-OMat"}, "ground_state": {"method": "r²SCAN+rVV10", "program": "dft", "energy_above_hull_meV_per_atom": 34, "magnetic_order": "antiferromagnetic"}, "notes_on_the_results": {"notes": ["The script that sets up and analyses its runs stopped with an error, which tells nothing about the crystal or the program.", "The remaining notes are on the crystal's structure and ground state.", "In its magnetic order, a distortion strains the crystal by up to 2.4% and shifts atoms by up to 0.04 Å, which is averaged out in the structure that is given."]}, "run_times": {"this_calculation": ["r²SCAN+rVV10 single point, 14 runs (spin-polarised): from 11 s to 50 s (both of those: 18 atoms, 48 k-points) on 16 vCPUs (Intel Xeon), summing to 5.9 min.", "UppASD, classical Heisenberg Monte Carlo temperature scan with the model's ground state, unfinished (2 spins and 4 couplings per cell, supercells of some thousands of spins): 52 s on 16 vCPUs (Intel Xeon).", "Together these used 1.8 vCPU-hours."]}}